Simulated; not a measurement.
{"formula": "V8Ga", "space_group": "I4/mmm", "property": "plasma frequency and Fermi velocity", "method": {"name": "r²SCAN", "program": "The DFT code and BoltzTraP2 26.3.1", "known_error": "In our tests on 28 metals, its plasma frequencies missed the measured ones by 13% in the median and were mostly too high, most of all in the magnets Fe and FeSn, at 1.7 and 2.6 times the measured."}, "notes": ["BoltzTraP2 interpolated the bands from 1904 irreducible k-points. The sums over the Fermi surface are at 300 K, without spin–orbit coupling, averaged over magnetic domains. The plasma frequency is Drude's, unscreened. All electrons are taken to have one mean free path λ, which isn't calculated. Correlations that make electrons heavier are left out.", "These are the figures of the magnetic order that is given, and can change much with that order."], "caution": "The crystal's structure or ground state is in some doubt; see the notes after the results.", "values": {"plasma_frequency_eV": 3.1, "rms_fermi_velocity_1e5_m_per_s": 2.24, "resistivity_times_mean_free_path_1e-16_ohm_m2": 12.3, "lowest_plasma_frequency_eV": 2.32, "highest_plasma_frequency_eV": 4.25, "resistivity_times_mean_free_path_along_best_axis_1e-16_ohm_m2": 6.85, "resistivity_times_mean_free_path_along_worst_axis_1e-16_ohm_m2": 20.3}, "structure": {"cell": {"a": 8.929, "c": 3.059}, "sites": [["V", "8h", 0.3297, 0.3297, 0], ["V", "8i", 0.3357, 0, 0], ["Ga", "2a", 0, 0, 0]], "relaxed_in": "r²SCAN", "starting_structure": "a calculated one from the Alexandria database"}, "ground_state": {"method": "r²SCAN", "program": "dft", "energy_above_hull_meV_per_atom": 34, "magnetic_order": "antiferromagnetic"}, "notes_on_the_results": {"notes": ["The plasma frequency is 2.32 eV in the ab plane and 4.25 along c, with a root mean square of 3.10. On their own k-mesh, these sums have 0.99 states per eV and atom at the Fermi level.", "The resistivity times λ is 20.3 × 10⁻¹⁶ Ω m² in the ab plane and 6.85 along c, with a harmonic mean of 12.3.", "The remaining notes are on the crystal's structure and ground state.", "DFT often gives a metal weak moments that the real one lacks, so this one's may not be real.", "In its magnetic order, a distortion strains the crystal by up to 0.7% and shifts atoms by up to 0.01 Å, which is averaged out in the structure that is given."]}, "run_times": {"this_property": ["r²SCAN single point with band energies, 12 runs (18 atoms, 384 k-points, spin-polarised): from 75 s (bands at 93 k-points) to 2.2 min (bands at 320 k-points) on 16 vCPUs (AMD EPYC), summing to 20 min.", "BoltzTraP2, band interpolation and Boltzmann transport, 4 runs (18 atoms, 30 bands): from 7 s (93 irreducible k-points) to 29 s (1,904 irreducible k-points) on 4 vCPUs (AMD EPYC), summing to 58 s.", "Together these used 5.5 vCPU-hours."]}}